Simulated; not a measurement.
{"formula": "Ni7AlSb2As2", "space_group": "I4/mmm", "property": "optical response and colour of a metal", "method": {"name": "r²SCAN", "program": "dft", "known_error": "In our tests on 21 metals, its reflectance near 633 nm missed the measured one by 4 percentage points in the median, but by 19 to 28 in copper, TiN and AuAl₂, and in an earlier test by 38 in VN."}, "notes": ["The spectrum is that of independent particles, without local fields or spin–orbit coupling. The free electrons' damping isn't calculated, but taken as 0.1 eV. The transitions between bands are smeared by 0.1 eV, and their lifetimes, which would smooth peaks and dips, are left out.", "A reflectance is a flat surface's at normal incidence, and the colour is that of its mirror reflection in daylight. They and ε are means over polarisations. The film is free-standing and has that mean ε, and the sunlight is AM1.5G. The sphere is far smaller than the wavelength, and a value for a range is a mean over photon energy.", "The lowest plasmon is taken as the first energy at which ε₁ rises through zero with an ε₂ under 2, or under 5 if that zero is sharp. The strongest peak of energy loss can lie far higher. Over 8 eV ε₁ often grazes zero, so the plasmon can be many eV wide, and another zero could have counted. Its energy hasn't been tested against measurement."], "values": {"unscreened_plasma_energy_of_free_electrons_eV": 4.3, "least_unscreened_plasma_energy_over_polarisations_eV": 1.99, "polarisation_of_plasmon_and_onset": "across c", "lowest_plasmon_eV": 18.3, "interband_onset_eV": null, "reflectance_percent": {"450 nm": 59, "550 nm": 63, "633 nm": 65, "650 nm": 66}, "permittivity_at_633_nm": {"ε1": -8.6, "ε2": 19}, "interband_ε2": {"0.5 eV": 67, "0.75 eV": 51, "1 eV": 50, "1.25 eV": 49, "1.5 eV": 35, "2 eV": 19, "3 eV": 11, "5 eV": 7.2}, "plasmonic_quality_−ε1/ε2_at_633_nm": 0.45, "colour_CIELAB": {"L*": 83, "a*": 0, "b*": 4, "C*": 4}, "sunlight_absorbed_by_an_opaque_piece_percent": 34, "daylight_through_a_10_nm_film_percent": 23, "width_of_hyperbolic_range_eV": 0.0, "absorption_of_a_small_sphere_in_water_um2_per_um3": {"400 to 700 nm": 17, "700 to 1350 nm": 3.2}, "mean_interband_ε2_from_800_to_2500_nm": 50}, "structure": {"cell": {"a": 3.588, "c": 28.146}, "sites": [["Ni", "2a", 0, 0, 0], ["Ni", "4e", 0, 0, 0.1955], ["Ni", "8g", 0, 0.5, 0.062], ["Al", "2b", 0, 0, 0.5], ["Sb", "4e", 0, 0, 0.288], ["As", "4e", 0, 0, 0.113]], "relaxed_in": "r²SCAN", "starting_structure": "a calculated one from the Alexandria database"}, "ground_state": {"method": "r²SCAN", "program": "dft", "energy_above_hull_meV_per_atom": 55, "magnetic_order": "none"}, "notes_on_the_results": {"notes": ["The free electrons' plasma energy is 4.30 eV (5.1 across c and 2.0 along c). The plasmon is given for light polarised across c, where the crystal conducts best. With the transitions between bands, the lowest plasmon lies at 18.30 eV, where that polarisation's ε₁ rises through zero and ε₂, with the free electrons' part, is 0.68.", "For light polarised across c, the ε₂ of the transitions between bands is already over 1 at 0.3 eV, the lowest energy that is looked at, so no onset is given. A clear window, in which it stays under 1 just above the plasmon, is looked for only where the plasmon lies under 5 eV.", "At 633 nm, by axis, ε is −13 + 16i across c and 0.12 + 25i along c. Depending on the polarisation, it reflects 69% across c and 57% along c, a contrast of 12 points.", "The absorption of a small sphere of it in water has no strong, clear peak between 0.5 and 5 eV, but rises to 74 μm² per μm³ by 5 eV. The sphere's plasmon needs ε₁ near −3.5 and a small ε₂.", "From 0.3 eV, the lowest energy that is looked at, to 1.55 eV, ε₁ is negative for one polarisation and positive for another, and that is the widest of several such stretches. But to count as hyperbolic it has to be larger in size than ε₂ in both, and no such range is 0.05 eV wide. Within that stretch it comes nearest at 0.34 eV, where ε is −179 + 163i across c and 50 + 79i along c."]}, "run_times": {"this_property": ["r²SCAN single point with independent-particle optics (12 atoms, 324 k-points, 162-point k-mesh for the optics, 188 bands, k·p interpolation between the k-points): 2.0 min on 4 vCPUs (Intel Xeon)."]}}